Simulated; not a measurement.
{"reaction": "[Co(C₂H₇NO)(H₂O)₄]²⁺ + C₂H₇NO ⇌ [Co(C₂H₇NO)₂(H₂O)₂]²⁺ + 2 H₂O", "what": "Binding of C₂H₇NO, to give Co(II) with 2 × ethanolamine, at a net charge of +2", "ligand": {"name": "ethanolamine", "as_a_neutral_molecule": "C₂H₇NO", "SMILES_without_its_movable_protons,_and_with_its_donors_numbered": "[NH2:1]CC[O-:2]"}, "about": "An equilibrium in water at 25 °C and infinite dilution, of the sort that decides what wet etches, cleans and polishes dissolve and keep in solution. A complex here has one central atom, and is given in its lowest form found, with whatever number of bound waters that has. Ions and ligands are crossed to fill series, so many of these species would really precipitate, polymerise or react further, or form too slowly to be seen, and none of that is considered.", "series": ["Binding of C₂H₇NO, to give M(II) with 2 × ethanolamine, at a net charge of +2", "Binding of L, with a charge of 0, to give Co(II) with 2 × L, at a net charge of +2", "Binding of C₂H₇NO, to give Co(II) with n × ethanolamine, at a net charge of +2"], "method": {"solvent": "There are two models of the water, both inside a continuum. The fuller one gives each solute 12 explicit outer waters, beyond any that are bound to its centre. The other has no outer waters. The continuum has no hydrogen bonds, and hydrates small or highly charged ions too weakly, so without outer waters a reaction that neutralises charge is often too favourable by many powers of ten.", "structures": "The learned potential OrbMol-v2, with a cheap continuum and corrections from DFT, searched the number of bound waters, the donors, the protons' places, the shape and the conformation. The lowest forms were then relaxed in B3LYP-D4 by PySCF, in C-PCM water with SMD's radii, with def2-SVP on H to F, def2-TZVP on heavier atoms (less the main groups' f functions), and diffuse functions on N, chalcogens and halogens. They were ranked by their free energy in ωB97M-V, the main method, less 8 kJ/mol for each bound water, which is our estimate of its gain from outer waters. The lowest was given outer waters, as were any close second and any likely form with one or two more bound waters, which may last only among outer ones. The lowest of those was then taken, by that method and the potential's vibrations, or by DFT's own where those were in doubt. It's used in every method. The model with no outer waters uses the form from which that cluster was begun, which needn't be its own lowest. Except under its clusters, a species is described below as it is with no outer waters.", "outer_waters": "The learned potential searched about 250 arrangements of the outer waters on that form, and B3LYP-D4 relaxed the whole of the likeliest cluster in which the solute keeps its protons and ligands. Its vibrations are from one-sided differences of DFT's forces, less the potential's estimate of their anharmonic error. A solute X has the chemical potential of X(H₂O)₁₂, less that of (H₂O)₁₂ at a twelfth of the liquid's concentration. One minimum so stands for the liquid's many arrangements. Bound waters may come off as it relaxes, which leaves more than 12 outer ones, and those further ones are subtracted at water's own chemical potential. The solute's conformation isn't searched again among the waters, so it may keep an inner hydrogen bond that they would really open. A free ligand, or an ion with only water's ligands, usually has the mean of two or three independent searches. Any CCSD(T) value with outer waters is ωB97M-V's, plus what CCSD(T) changes in the reaction without them, in which each proton is for this counted as H₃O⁺ less H₂O. There is none if a species has another form among the waters.", "free_energies": "All methods share the terms for nuclear motion: a rigid rotor with B3LYP-D4's unscaled harmonic vibrations, from differences of its forces, with Grimme's free-rotor entropy for modes under about 100 cm⁻¹. Small imaginary wavenumbers, which waters' nearly free turns often give, count as real. The terms include the spin's multiplicity and the symmetry number, which for a complex and its clusters is that of its donors on the nearest ideal polyhedron, halved if it's chiral and its ligand isn't. A linear complex has the whole molecule's, if that is larger. Other forms, conformers and orbital degeneracy aren't counted. Solutes are at 1 mol/L, and water is the pure liquid.", "energies": "Final energies are single points by PySCF, in the def2-TZVPD basis with density fitting, in SMD's continuum of water at 25 °C, with SMD18's radii for Br and I and at least 2 Å for each metal. Elements past Kr have def2's scalar-relativistic core potentials, and there is no other relativity, no spin–orbit coupling and no counterpoise correction. The second continuum is C-PCM, with 1.2 times the van der Waals radii (1.32 Å for H, and at least 2.4 Å for metals) and no surface tensions. The values in a vacuum are on the same structures. There most ions with two or more negative charges don't bind their last electrons, which only the basis holds in. Open shells are unrestricted. Several fillings of the centre's open shell were tried where its levels lie close.", "water": "With outer waters, a water molecule's chemical potential is the step from (H₂O)₁₂ to (H₂O)₁₃, by the means of about 16 searches of each. Without them, it's that of one molecule in the continuum, at 55.34 mol/L.", "properties": "Charges, spins and Wiberg's bond orders are of ωB97M-V's orbitals in SMD, in intrinsic atomic orbitals that are built on the free atoms' Hartree–Fock orbitals. The frontier levels are that calculation's too, where the lowest empty one is often a diffuse state, and the dipole is about the centre of mass.", "tests": "Of 464 species that were searched again with twice the starts, 13 came out over 14 kJ/mol lower with outer waters, which is 2.5 powers of ten in a constant, and 13 as much higher. The largest fall was 25 kJ/mol. Of 925 searches of outer waters on ions that had several, 1 ended over 25 kJ/mol above their middle one, or the lower of two. Such a stray is left out, but wouldn't be noticed in a complex with a ligand, which nearly always has only one. In 189 reactions with no outer waters, ωB97M-V/def2-QZVPPD was 2.9 kJ/mol from the main method on average (4.2% of their free energies' mean size). In 189 reactions with no outer waters, ωB97M-V by Psi4 was 0.9 kJ/mol from the main method on average (1.3% of their free energies' mean size).", "runs": "The runs below include those on rival forms, whose warnings needn't apply to the forms that are used."}, "results": [{"model": "with 12 outer waters", "equation": "[Co(C₂H₇NO)(H₂O)₄]²⁺ + C₂H₇NO ⇌ [Co(C₂H₇NO)₂(H₂O)₂]²⁺ + 2 H₂O", "known_error": "Against 553 binding constants that were measured, or follow from measured constants, ωB97M-V's values with 12 outer waters were 2.5 powers of ten off on average (50% of their mean size), with a mean error of +1.8. The other methods' average misses were: PBE0-D3(BJ) 3.3, r²SCAN-D4 2.9, CCSD(T) 2.5 (on 131). Between like-charged cases that differ only in the ion or the ligand, the 2741 changes were off by 67% of their measured mean size, and 92% of the 1754 of a power of ten or more had the right sign. Within one oxidation state, the 2708 changes were off by 67% of their measured mean size, and 92% of the 1736 of a power of ten or more had the right sign. The check of ωB97M-V, whose marks were 2 powers of ten, 50% and 85%, was missed. For the 172 with a ligand that we class, like this one, as binding by two donors, the mean error was +2.3, with a standard deviation of 1.8. For the 78 with this case's charges, the mean error was +2.4, with a standard deviation of 1.8. For the 52 with this ion, the mean error was +2.8, with a standard deviation of 2.4. Too few have this ligand to give an error for those.", "scatter": "Independent searches of one solute's outer waters scatter by about 6 kJ/mol, which here is a standard deviation of about 1.5 in the value.", "log₁₀ K of binding": {"ωB97M-V": 5.2, "PBE0-D3(BJ)": 6.1, "r²SCAN-D4": 5.3}, "agreement": "The 3 methods agree in sign, and span 0.9, or 17% of ωB97M-V's value. They share the structures and the model of the water, whose errors aren't in that spread."}, {"model": "with no outer waters", "equation": "[Co(C₂H₇NO)(H₂O)₄]²⁺ + C₂H₇NO ⇌ [Co(C₂H₇NO)₂(H₂O)₂]²⁺ + 2 H₂O", "known_error": "Against 553 binding constants that were measured, or follow from measured constants, ωB97M-V's values with no outer waters were 9.3 powers of ten off on average (185% of their mean size), with a mean error of +9.3. The other methods' average misses were: PBE0-D3(BJ) 10.0, r²SCAN-D4 10.1, LC-ωPBE-D3(BJ) 10.4, CCSD(T) 9.1 (on 188). Between like-charged cases that differ only in the ion or the ligand, the 2741 changes were off by 121% of their measured mean size, and 93% of the 1754 of a power of ten or more had the right sign. Within one oxidation state, the 2708 changes were off by 120% of their measured mean size, and 93% of the 1736 of a power of ten or more had the right sign. The check of ωB97M-V, whose marks were 2 powers of ten, 50% and 85%, was missed. For the 172 with a ligand that we class, like this one, as binding by two donors, the mean error was +9.8, with a standard deviation of 4.6. For the 78 with this case's charges, the mean error was +4.3, with a standard deviation of 3.5. For the 52 with this ion, the mean error was +7.8, with a standard deviation of 5.1. Too few have this ligand to give an error for those.", "log₁₀ K of binding": {"ωB97M-V": 5.8, "PBE0-D3(BJ)": 6.3, "r²SCAN-D4": 5.9, "LC-ωPBE-D3(BJ)": 7.4}, "agreement": "The 4 methods agree in sign, and span 1.6, or 28% of ωB97M-V's value. They share the structures and the model of the water, whose errors aren't in that spread.", "in_another_continuum": {"ωB97M-V in C-PCM": 7.2}}], "free_energy's_parts_kJ_per_mol": {"ωB97M-V energy in a vacuum": -71.2, "ωB97M-V SMD solvation": 39.1, "B3LYP-D4 nuclear motion, with spin and symmetry": -1.0, "total with no outer waters": -33.1, "ωB97M-V change to the model with outer waters": 3.2, "total with 12 outer waters": -29.9}, "species": [{"species": "[Co(C₂H₇NO)(H₂O)₄]²⁺", "spin": "quartet", "spins_tried": ["quartet"], "ωB97M-V_⟨S²⟩": 3.755, "coordination_number": 6, "shape": "octahedral", "opposite_each_other": ["H₂O and H₂O", "H₂O and alcohol OH of C₂H₇NO", "H₂O and amine N of C₂H₇NO"], "bonds_to_the_centre": [{"donor": "amine N of C₂H₇NO", "B3LYP-D4_lengths_Å": [2.117], "ωB97M-V_bond_orders": [0.23]}, {"donor": "alcohol OH of C₂H₇NO", "B3LYP-D4_lengths_Å": [2.157], "ωB97M-V_bond_orders": [0.14]}, {"donor": "H₂O", "B3LYP-D4_lengths_Å": [2.124, 2.129, 2.132, 2.148], "ωB97M-V_bond_orders": [0.16, 0.16, 0.16, 0.15]}], "ωB97M-V_charges_e": {"Co": 1.41, "C₂H₇NO": 0.23, "H₂O, on average": 0.09}, "ωB97M-V_spin_on_the_centre": 2.79, "the_ligands'_movable_protons_are_on": {"alcohol O, bound to the centre": 1}, "most_positive_proton": {"on": "O", "ωB97M-V_charge_e": 0.435, "B3LYP-D4_bond_length_Å": 0.971}, "ωB97M-V_levels_eV": {"highest filled": -10.034, "lowest empty": 0.455}, "ωB97M-V_dipole_D": 1.83, "ωB97M-V_SMD_solvation_energy_kJ_per_mol": -864.1, "B3LYP-D4_zero_point_energy_kJ_per_mol": 523.2, "symmetry_number": 1, "searched": {"relaxations by the learned potential": 704, "constitutions ranked by DFT": 73, "forms that DFT began to relax": 19}, "other_forms": [{"form": "[Co(C₂H₇NO)(H₂O)₅]²⁺", "spin": "quartet", "shape": "octahedral", "donors": {"amine N of C₂H₇NO": 1, "H₂O": 5}, "the_ligands'_movable_protons_are_on": {"alcohol O": 1}, "free_energy_above_it_with_no_outer_waters_kJ_per_mol": {"ωB97M-V": 21.8, "PBE0-D3(BJ)": 19.9, "r²SCAN-D4": 18.1, "LC-ωPBE-D3(BJ)": 26.3}}, {"form": "[Co(C₂H₇NO)(H₂O)₃]²⁺", "spin": "quartet", "shape": "trigonal bipyramidal", "donors": {"amine N of C₂H₇NO": 1, "alcohol OH of C₂H₇NO": 1, "H₂O": 3}, "the_ligands'_movable_protons_are_on": {"alcohol O, bound to the centre": 1}, "free_energy_above_it_with_no_outer_waters_kJ_per_mol": {"ωB97M-V": 21.9, "PBE0-D3(BJ)": 16.7, "r²SCAN-D4": 21.6, "LC-ωPBE-D3(BJ)": 15.4}}], "forms_compared_with_outer_waters": {"about": "Each is from its own search, and as DFT left it. Their free energies are by ωB97M-V and the learned potential's vibrations, and are unsure by about 10 kJ/mol. ", "forms": [{"form": "[Co(C₂H₇NO)(H₂O)₄]²⁺", "spin": "quartet", "shape": "octahedral", "donors": {"amine N of C₂H₇NO": 1, "alcohol OH of C₂H₇NO": 1, "H₂O": 4}, "the_ligands'_movable_protons_are_on": {"alcohol O, bound to the centre": 1}, "free_energy_kJ_per_mol": 0}, {"form": "[Co(C₂H₇NO)(H₂O)₅]²⁺", "spin": "quartet", "shape": "octahedral", "donors": {"amine N of C₂H₇NO": 1, "H₂O": 5}, "the_ligands'_movable_protons_are_on": {"alcohol O": 1}, "free_energy_kJ_per_mol": 9}]}, "its_clusters_with_outer_waters": [{"hydrogen_bonds_given_to_the_outer_waters": 10, "hydrogen_bonds_taken_from_them": 4, "ωB97M-V_charge_on_them_e": 0.42, "B3LYP-D4_bonds_to_the_centre_Å": {"amine N of C₂H₇NO": [2.127], "alcohol OH of C₂H₇NO": [2.172], "H₂O": [2.129, 2.152, 2.176, 2.176]}, "ωB97M-V_chemical_potential_less_that_with_no_outer_waters_kJ_per_mol": -13.7}]}, {"species": "C₂H₇NO", "spin": "singlet", "the_ligands'_movable_protons_are_on": {"alcohol O": 1}, "most_positive_proton": {"on": "O", "ωB97M-V_charge_e": 0.397, "B3LYP-D4_bond_length_Å": 0.97}, "ωB97M-V_most_negative_donor's_charge_e": -0.72, "ωB97M-V_levels_eV": {"highest filled": -9.259, "lowest empty": 1.244}, "ωB97M-V_dipole_D": 1.69, "ωB97M-V_SMD_solvation_energy_kJ_per_mol": -39.8, "B3LYP-D4_zero_point_energy_kJ_per_mol": 255.5, "symmetry_number": 1, "searched": {"relaxations by the learned potential": 132, "constitutions ranked by DFT": 2, "forms that DFT began to relax": 4}, "its_clusters_with_outer_waters": [{"hydrogen_bonds_given_to_the_outer_waters": 1, "hydrogen_bonds_taken_from_them": 3, "ωB97M-V_charge_on_them_e": -0.17, "ωB97M-V_chemical_potential_less_that_with_no_outer_waters_kJ_per_mol": 5.1}, {"hydrogen_bonds_given_to_the_outer_waters": 2, "hydrogen_bonds_taken_from_them": 3, "ωB97M-V_charge_on_them_e": -0.16, "ωB97M-V_chemical_potential_less_that_with_no_outer_waters_kJ_per_mol": 7.3}, {"hydrogen_bonds_given_to_the_outer_waters": 1, "hydrogen_bonds_taken_from_them": 2, "ωB97M-V_charge_on_them_e": -0.12, "ωB97M-V_chemical_potential_less_that_with_no_outer_waters_kJ_per_mol": 11.8}]}, {"species": "[Co(C₂H₇NO)₂(H₂O)₂]²⁺", "spin": "quartet", "spins_tried": ["quartet"], "ωB97M-V_⟨S²⟩": 3.755, "coordination_number": 6, "shape": "octahedral", "opposite_each_other": ["H₂O and alcohol OH of C₂H₇NO", "H₂O and amine N of C₂H₇NO", "alcohol OH of C₂H₇NO and amine N of C₂H₇NO"], "bonds_to_the_centre": [{"donor": "amine N of C₂H₇NO", "B3LYP-D4_lengths_Å": [2.123, 2.125], "ωB97M-V_bond_orders": [0.22, 0.22]}, {"donor": "alcohol OH of C₂H₇NO", "B3LYP-D4_lengths_Å": [2.18, 2.182], "ωB97M-V_bond_orders": [0.13, 0.14]}, {"donor": "H₂O", "B3LYP-D4_lengths_Å": [2.123, 2.157], "ωB97M-V_bond_orders": [0.16, 0.14]}], "ωB97M-V_charges_e": {"Co": 1.38, "C₂H₇NO, on average": 0.22, "H₂O, on average": 0.09}, "ωB97M-V_spin_on_the_centre": 2.77, "the_ligands'_movable_protons_are_on": {"alcohol O, bound to the centre": 2}, "most_positive_proton": {"on": "O", "ωB97M-V_charge_e": 0.435, "B3LYP-D4_bond_length_Å": 0.971}, "ωB97M-V_levels_eV": {"highest filled": -9.677, "lowest empty": 0.581}, "ωB97M-V_dipole_D": 0.9, "ωB97M-V_SMD_solvation_energy_kJ_per_mol": -803.2, "B3LYP-D4_zero_point_energy_kJ_per_mol": 660.8, "symmetry_number": 0.5, "searched": {"relaxations by the learned potential": 220, "constitutions ranked by DFT": 32, "forms that DFT began to relax": 9}, "other_forms": [{"form": "[Co(C₂H₇NO)₂(H₂O)₃]²⁺", "spin": "quartet", "shape": "octahedral", "donors": {"amine N of C₂H₇NO": 2, "alcohol OH of C₂H₇NO": 1, "H₂O": 3}, "the_ligands'_movable_protons_are_on": {"alcohol O": 1, "alcohol O, bound to the centre": 1}, "free_energy_above_it_with_no_outer_waters_kJ_per_mol": {"ωB97M-V": 19.9, "PBE0-D3(BJ)": 18.8, "r²SCAN-D4": 18.0, "LC-ωPBE-D3(BJ)": 25.4}}, {"form": "[Co(C₂H₇NO)₂(H₂O)₄]²⁺", "spin": "quartet", "shape": "octahedral", "donors": {"amine N of C₂H₇NO": 2, "H₂O": 4}, "the_ligands'_movable_protons_are_on": {"alcohol O": 2}, "free_energy_above_it_with_no_outer_waters_kJ_per_mol": {"ωB97M-V": 43.9, "PBE0-D3(BJ)": 40.9, "r²SCAN-D4": 39.3, "LC-ωPBE-D3(BJ)": 52.6}}], "B3LYP-D4_harmonic_wavenumbers_cm⁻¹": "49 67 75 77 113 119 122 142 151 167 185 202 221 242 274 282 307 312 319 359 385 390 407 440 478 521 534 552 560 613 624 872 874 892 894 997 1001 1018 1020 1069 1071 1086 1090 1172 1174 1225 1227 1287 1288 1322 1322 1389 1390 1440 1441 1454 1464 1471 1472 1582 1585 1586 1587 3046 3046 3060 3060 3110 3111 3121 3122 3476 3477 3547 3548 3748 3752 3773 3774 3825 3829", "B3LYP-D4_atoms_Å": "Co 0.000 0.000 0.000; N 1.614 -1.314 -0.426; C 2.366 -0.802 -1.593; C 1.393 -0.302 -2.641; O 0.553 0.678 -1.997; H 1.252 -2.251 -0.623; H 2.239 -1.416 0.377; H 3.020 -1.571 -2.034; H 3.001 0.029 -1.250; H 1.931 0.161 -3.482; H 0.767 -1.126 -3.022; N -0.782 -0.791 1.808; C -2.018 -1.546 1.504; C -1.815 -2.380 0.255; O -1.392 -1.483 -0.791; H -0.977 -0.063 2.498; H -0.091 -1.412 2.240; H -2.316 -2.203 2.337; H -2.827 -0.820 1.339; H -1.035 -3.143 0.416; H -2.752 -2.879 -0.034; O -1.605 1.441 0.013; O 1.289 1.454 0.856; H -0.184 0.922 -2.579; H -1.080 -1.987 -1.559; H -1.556 2.141 -0.658; H -2.497 1.066 -0.066; H 1.891 1.891 0.233; H 0.855 2.171 1.347", "forms_compared_with_outer_waters": {"about": "Each is from its own search, and as DFT left it. Their free energies are by ωB97M-V and the learned potential's vibrations, and are unsure by about 10 kJ/mol. ", "forms": [{"form": "[Co(C₂H₇NO)₂(H₂O)₂]²⁺", "spin": "quartet", "shape": "octahedral", "donors": {"amine N of C₂H₇NO": 2, "alcohol OH of C₂H₇NO": 2, "H₂O": 2}, "the_ligands'_movable_protons_are_on": {"alcohol O, bound to the centre": 2}, "free_energy_kJ_per_mol": 0}, {"form": "[Co(C₂H₇NO)₂(H₂O)₃]²⁺", "spin": "quartet", "shape": "octahedral", "donors": {"amine N of C₂H₇NO": 2, "alcohol OH of C₂H₇NO": 1, "H₂O": 3}, "the_ligands'_movable_protons_are_on": {"alcohol O": 1, "alcohol O, bound to the centre": 1}, "free_energy_kJ_per_mol": 16}, {"form": "[Co(C₂H₇NO)₂(H₂O)₄]²⁺", "spin": "quartet", "shape": "octahedral", "donors": {"amine N of C₂H₇NO": 2, "H₂O": 4}, "the_ligands'_movable_protons_are_on": {"alcohol O": 2}, "free_energy_kJ_per_mol": 46}]}, "its_clusters_with_outer_waters": [{"hydrogen_bonds_given_to_the_outer_waters": 7, "hydrogen_bonds_taken_from_them": 4, "ωB97M-V_charge_on_them_e": 0.3, "B3LYP-D4_bonds_to_the_centre_Å": {"amine N of C₂H₇NO": [2.111, 2.127], "alcohol OH of C₂H₇NO": [2.203, 2.236], "H₂O": [2.136, 2.162]}, "ωB97M-V_chemical_potential_less_that_with_no_outer_waters_kJ_per_mol": -20.5}], "the_first_cluster's_B3LYP-D4_atoms_Å": "Co 0.000 0.000 0.000; N 1.429 -1.508 -0.457; C 2.183 -1.149 -1.674; C 1.238 -0.556 -2.702; O 0.551 0.533 -2.065; H 0.955 -2.403 -0.594; H 2.076 -1.649 0.320; H 2.704 -2.017 -2.108; H 2.940 -0.401 -1.398; H 1.799 -0.189 -3.576; H 0.504 -1.303 -3.039; N -0.741 -0.517 1.908; C -2.057 -1.168 1.768; C -2.011 -2.170 0.631; O -1.576 -1.485 -0.557; H -0.818 0.312 2.501; H -0.072 -1.145 2.373; H -2.366 -1.684 2.692; H -2.804 -0.392 1.548; H -1.297 -2.979 0.858; H -3.005 -2.613 0.468; O -1.500 1.553 -0.117; O 1.451 1.354 0.791; H -0.210 0.866 -2.624; H -1.336 -2.172 -1.245; H -1.200 2.329 -0.664; H -2.301 1.214 -0.580; H 1.771 1.991 0.110; H 1.132 1.888 1.571; O 1.903 2.819 -1.463; H 2.726 3.031 -1.928; H 1.558 1.986 -1.866; O -1.504 1.608 -3.375; H -2.253 1.161 -2.923; H -1.413 2.462 -2.906; O -1.487 5.355 0.520; H -2.289 5.878 0.370; H -1.759 4.636 1.138; O -3.308 0.256 -1.713; H -2.833 -0.528 -1.343; H -4.256 0.077 -1.627; O 1.011 -4.511 1.623; H 1.548 -5.196 2.049; H 1.255 -3.670 2.083; O -1.049 -3.463 -2.230; H -0.258 -3.937 -1.864; H -0.802 -3.206 -3.131; O -1.964 3.098 2.071; H -2.770 2.908 2.575; H -1.931 2.439 1.333; O 3.309 -0.384 1.873; H 3.918 0.065 2.477; H 2.728 0.324 1.506; O 1.558 -2.184 2.965; H 2.246 -1.548 2.644; H 1.750 -2.327 3.904; O 0.595 2.717 2.931; H -0.368 2.861 2.761; H 0.636 2.157 3.721; O -0.742 3.707 -1.558; H 0.236 3.634 -1.542; H -0.984 4.394 -0.891; O 1.047 -4.766 -1.089; H 1.085 -4.649 -0.105; H 1.928 -4.523 -1.411"}], "run_times": ["a search by a learned potential (OrbMol-v2, with a cheap continuum), with single points by B3LYP-D4 in C-PCM water in PySCF, 4 runs (3 to 30 atoms): 18 to 1,057 s each on 8 vCPUs (AMD EPYC).", "relaxation of the likeliest forms by B3LYP-D4 in C-PCM water, in PySCF, 4 runs (27 to 35 atoms): 244 to 2,614 s each on 16 vCPUs (AMD EPYC, Intel Xeon).", "a search by a learned potential (OrbMol-v2, with a cheap continuum), with single points and forces by B3LYP-D4 in C-PCM water in PySCF, 2 runs (27 to 30 atoms): 1,042 to 1,355 s each on 8 vCPUs (AMD EPYC).", "relaxation of the likeliest forms by B3LYP-D4 in C-PCM water, in PySCF, 2 runs (3 to 11 atoms): 17 to 141 s each on 4 vCPUs (AMD EPYC, Intel Xeon).", "vibrations by B3LYP-D4 in C-PCM water, in PySCF, 2 runs (3 to 11 atoms): 5 to 93 s each on 4 vCPUs (AMD EPYC).", "def2-TZVPD single points in PySCF, in four functionals in SMD water, and in ωB97M-V also in C-PCM and a vacuum, 10 runs (3 to 29 atoms): 11 to 1,491 s each on 4 vCPUs (AMD EPYC, Intel Xeon).", "vibrations by B3LYP-D4 in C-PCM water, in PySCF, 4 runs (21 to 29 atoms): 509 to 1,239 s each on 16 vCPUs (AMD EPYC).", "a search of outer waters by a learned potential (OrbMol-v2, with a cheap continuum), 8 runs (47 to 71 atoms): 714 to 1,880 s each on 32 vCPUs (AMD EPYC).", "relaxation with outer waters by B3LYP-D4 in C-PCM water, in PySCF, 5 runs (60 to 71 atoms): 1,332 to 2,461 s each on 32 vCPUs (AMD EPYC, Intel Xeon).", "def2-TZVPD single points in PySCF, in three functionals in SMD water, 5 runs (60 to 71 atoms): 1,255 to 1,789 s each on 32 vCPUs (AMD EPYC, Intel Xeon).", "vibrations with outer waters by B3LYP-D4 in C-PCM water, in PySCF, 12 runs (47 to 65 atoms): 1,372 to 2,306 s each on 32 vCPUs (AMD EPYC, Intel Xeon).", "relaxation with outer waters by B3LYP-D4 in C-PCM water, in PySCF, 3 runs (47 atoms): 538 to 702 s each on 16 vCPUs (AMD EPYC, Intel Xeon).", "def2-TZVPD single points in PySCF, in three functionals in SMD water, 3 runs (47 atoms): 525 to 558 s each on 16 vCPUs (AMD EPYC, Intel Xeon).", "a search by a learned potential (OrbMol-v2, with a cheap continuum), with single points and forces by B3LYP-D4 in C-PCM water in PySCF (35 atoms): 1,793 s on 16 vCPUs (AMD EPYC).", "def2-TZVPD single points in PySCF, in four functionals in SMD water, and in ωB97M-V also in C-PCM and a vacuum, 3 runs (32 to 35 atoms): 1,058 to 1,617 s each on 8 vCPUs (AMD EPYC, Intel Xeon).", "vibrations by B3LYP-D4 in C-PCM water, in PySCF, 2 runs (32 to 35 atoms): 824 to 1,467 s each on 32 vCPUs (AMD EPYC)."]}